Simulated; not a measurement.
{"formula": "NdOs2", "space_group": "P6_3/mmc", "property": "electric field gradients and quadrupole couplings", "method": {"name": "r²SCAN", "program": "our DFT code", "known_error": "These runs use's own PAW data, which differ from the ground state's."}, "notes": ["The gradients are for atoms at rest. Vzz is the tensor's principal value of largest size. A coupling is the size of eQVzz/h, for the isotope's tabulated quadrupole moment Q (Stone, IAEA, INDC(NDS)-0833, 2021). A site's number counts its element's sites in the structure's order.", "Spin–orbit coupling is left out, which can move the gradients at and beside Os. In our tests it moved some heavy elements' by next to nothing, and Bi's in Bi₂Se₃ by over half.", "In our tests on five metals of lanthanides with 4f in the core, each relaxed in both codes, our DFT code's and VASP's gradients at atoms other than the lanthanide and Pt differed by up to a quarter, and small ones and their asymmetries by more.", "Any hyperfine field from the 4f moments of Nd is left out.", "The remaining notes are on the crystal's structure and ground state.", "Nd is calculated as trivalent, with its 4f electrons held in the core, so their moment and levels are left out. Its PAW file is pslibrary's, regenerated with an added f projector that was set by agreement with VASP.", "The ground state's values with spin–orbit coupling are our DFT code's without it, plus the changes that VASP finds in r²SCAN, since our DFT code can't add it with our PAW files that hold 4f electrons in the core."], "caution": "The crystal's structure or ground state is in some doubt; see the notes after the results.", "structure": {"cell": {"a": 5.327, "c": 9.146}, "sites": [["Nd", "4f", "1/3", "2/3", 0.0648], ["Os", "2a", 0, 0, 0], ["Os", "6h", 0.8305, 0.661, 0.25]], "relaxed_in": "r²SCAN", "starting_structure": "a calculated one from the Materials Project"}, "values": {"sites": {"Nd": {"Vzz_1e21_V_per_m2": null}, "Os1": {"Vzz_1e21_V_per_m2": -21.3, "asymmetry": 0.0, "Vzz_axis": "along c", "isotope": "189Os", "quadrupole_coupling_size_MHz": 444, "highest_NQR_line_MHz": 222}, "Os2": {"Vzz_1e21_V_per_m2": -17.5, "asymmetry": 0.02, "Vzz_axis": "at right angles to c", "isotope": "189Os", "quadrupole_coupling_size_MHz": 363, "highest_NQR_line_MHz": 182}}}, "ground_state": {"method": "r²SCAN", "program": "our DFT code", "energy_above_hull_meV_per_atom": 0, "magnetic_order_without_4f_moments": "none"}, "notes_on_the_results": {"notes": ["In 10²¹ V/m², Vzz comes out as −3.87 (asymmetry 0.00) at Nd. That isn't given as a value, since the 4f electrons are frozen as a round shell, which leaves out their own gradient.", "By Löwdin's projections in our DFT code, Os1's d orbitals hold 7.00 electrons, and dxy + dx²−y² − (dxz + dyz)/2 − dz² is +0.25, with z along the axis of Vzz; Os2's d orbitals hold 6.94 electrons, and dxy + dx²−y² − (dxz + dyz)/2 − dz² is +0.25, with z along the axis of Vzz. These counts move charge from anions to cations, so they compare only between sites with like neighbours, and to about 0.03 electron. A positive imbalance makes Vzz more positive, but uneven p orbitals, which aren't counted, often outweigh it.", "We haven't compared a gradient at Os1 and Os2 with measurement, so the known error doesn't cover it.", "The remaining notes are on the crystal's structure and ground state.", "Learned potentials relaxed some other structures of this formula and put them higher, and DFT didn't calculate them, so one may still be lower."]}, "run_times": {"this_property": ["Our DFT code, r²SCAN single point with electric field gradients (12 atoms, 1,008 k-points): 83 s on 4 vCPUs (Intel Xeon).", "Our DFT code, r²SCAN single point with electric field gradients on a coarser k-mesh as a check (12 atoms, 600 k-points): 60 s on 4 vCPUs (Intel Xeon).", "Our DFT code, r²SCAN single point (12 atoms, 600 k-points): 34 s on 4 vCPUs (AMD EPYC).", "Together these used 12 vCPU-minutes."]}}